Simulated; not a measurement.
{"material": "amorphous SiO₂/largely crystalline HfO₂ with an oxide layer of 75% Ga and 25% Tl", "family": "dipole layers between amorphous silica and largely crystalline hafnia", "design": {"dopant": "Tl", "codopant": "Ga", "share": 75}, "added_cations_1e14_per_cm2": {"Ga": 5.44, "Tl": 1.81}, "method": "Learned potentials made this structure. NEP89 quenched the two films, and PET-MAD relaxed them, and then, with every mass set to 25 u, melted the middle of the stack at 5000 K, held it at 3200 K for 4.5 ps, cooled it to 1400 K in 9 ps and then to 100 K, and relaxed it. r²SCAN at 500 eV (PAW, Γ point, dipole correction) then relaxed it for up to 12 steps, towards 0.12 eV/Å. Atoms tagged 0 stayed where the potentials put them, and those tagged 2 moved as one body. The undoped stacks' and crystalline oxides' values were calculated beforehand in the DFT code, with the same PAW files. A threshold shift is the vacuum step of a blank, which is the same stack with a layer of HfO₂, less this stack's.", "check_against_measurements": "This method missed its check: for six elements, differences between mean shifts were 0.32 V off, where 0.25 was allowed and predicting no change gives 0.44. That supports a large change's direction, and not its size. The other quantities are unchecked. No measured shift was compared for Ga. No measured shift was compared for Tl.", "limits": "There is no silicon channel, gate metal or fixed charge, and the layer was put at the interface by hand. The potentials have no explicit long-range electrostatics. PET-MAD's energies favour large dipoles more than r²SCAN's do, so it probably exaggerates differences between layers. The slab's free faces can set its gap. The melt's height is fixed by an assumed volume for each oxide, which the added thickness mostly repeats.", "note": "This is one small glass. Its step scatters from glass to glass by 0.6 to 1.2 V, depending on the layer, so only the mean of many is a prediction. A state's shares are as the DFT code divides it among the atoms, and another division would give other shares.", "zero_of_the_shifts": "The blank only adds HfO₂ to HfO₂, which should shift nothing, yet its vacuum step lies 0.26 ± 0.05 V from that of the stack with no layer, for an unknown cause. So the zero of these shifts is unsure by about that much, and those from the blank were mostly more negative than the measured ones.", "threshold_shift_of_all_cells_V": {"mean": -0.435, "standard_error": 0.077, "cells": 125, "mean_from_the_stack_with_no_layer": -0.174}, "r2SCAN": {"vacuum_step_hafnia_less_silica_eV": -0.882, "slab_gap_eV": 4.059, "highest_filled_state_shares": {"O": 0.74, "Si": 0.0, "Hf": 0.03, "Ga": 0.01, "Tl": 0.21}, "lowest_empty_state_shares": {"O": 0.46, "Si": 0.04, "Hf": 0.16, "Ga": 0.14, "Tl": 0.19}, "threshold_shift_V": -0.408, "largest_force_left_eV_per_angstrom": 0.092, "dopants": {"Ga": {"effective_coordination_number": 3.8, "oxygen_bond_angstrom": 1.85, "share_of_its_oxygens_on_Si": 0.32, "share_of_its_oxygens_on_Hf": 0.68}, "Tl": {"effective_coordination_number": 4.5, "oxygen_bond_angstrom": 2.731, "share_of_its_oxygens_on_Si": 0.73, "share_of_its_oxygens_on_Hf": 0.45}}, "Si_O_Si_bridges": 43, "oxygens_on_one_Si": 10, "O_O_bonds": 0}, "structure_from_the_learned_potentials": {"cell_angstrom": [10.5, 10.5, 29.0], "elements": "O Si O Si O O O Si Si Si Si O O O O O O O Si O O O O O O O O Si Si O O O Si Si Si Si O O O O O Si O Si Si O O Si O O O Si Si Si O O Si O O O O O O O O O O Si Si O O Si O O O Hf Hf O O O O Hf Hf O O Hf O O O Hf Hf O Hf O O O O O O Hf Hf Hf O Hf Hf O O O O O O O O O Hf Hf Hf O O O O Hf Hf O O O Hf O O Hf O Hf Hf O Hf O O O O Hf O O O O O O O O O O Ga O Ga Ga Tl Ga O O Ga O Ga Tl", "tags": "000111001000100001110011001000101100001100001110000111111100111110111110122111221122221221111121112222111211111111122221222222111121212122122222111111111111111111", "positions_angstrom": [[5.39, 8.342, 5.899], [2.246, 3.444, 5.983], [2.34, 6.485, 7.967], [1.921, 8.913, 11.782], [9.064, 5.245, 10.747], [5.958, 9.297, 12.701], [1.194, 2.421, 5.265], [0.856, 8.887, 6.481], [7.735, 4.453, 10.123], [4.861, 2.137, 6.597], [2.404, 6.354, 6.338], [0.125, 1.775, 7.59], [8.965, 0.243, 10.768], [1.341, 10.381, 6.044], [5.27, 7.155, 8.214], [6.27, 3.005, 6.609], [5.158, 4.375, 8.458], [3.058, 3.935, 9.797], [2.685, 4.118, 11.368], [5.456, 6.844, 12.531], [3.773, 2.955, 5.69], [7.704, 4.504, 8.493], [6.543, 1.27, 12.315], [3.944, 4.887, 12.009], [3.962, 6.274, 5.969], [1.108, 8.76, 8.079], [2.115, 8.132, 10.35], [6.443, 4.4, 7.462], [5.823, 9.786, 6.512], [7.312, 9.922, 5.924], [6.62, 0.57, 9.863], [1.628, 7.661, 5.743], [5.527, 5.306, 12.013], [5.623, 1.284, 10.888], [0.986, 2.712, 8.57], [5.941, 8.342, 9.07], [6.418, 5.698, 6.47], [5.719, 9.681, 8.141], [4.094, 0.692, 10.95], [9.343, 2.88, 12.878], [4.353, 1.982, 8.148], [0.433, 1.247, 6.087], [5.031, 0.62, 6.039], [8.786, 10.09, 6.476], [2.527, 1.272, 11.016], [5.038, 8.361, 10.417], [3.365, 8.566, 12.479], [1.553, 7.498, 8.98], [9.752, 8.802, 6.213], [9.444, 0.815, 5.624], [1.853, 4.984, 5.648], [9.396, 3.669, 14.293], [0.11, 5.164, 10.226], [4.892, 8.278, 12.027], [2.507, 2.611, 11.962], [2.504, 3.939, 16.858], [6.736, 0.001, 13.436], [5.268, 2.804, 10.49], [0.121, 3.906, 9.217], [8.699, 10.322, 8.092], [7.492, 8.602, 9.594], [6.444, 5.333, 10.647], [4.68, 0.387, 17.888], [0.308, 6.577, 9.489], [1.728, 1.701, 9.649], [2.088, 3.343, 7.582], [1.269, 4.942, 11.373], [8.002, 10.212, 9.568], [4.381, 3.232, 9.197], [7.89, 2.922, 10.48], [1.747, 0.024, 11.626], [5.295, 6.881, 6.612], [6.549, 8.948, 17.955], [7.769, 0.486, 23.731], [7.441, 9.236, 21.917], [2.009, 7.17, 18.45], [1.611, 2.244, 15.991], [0.719, 9.142, 18.065], [10.21, 0.491, 23.68], [4.912, 9.243, 21.721], [3.27, 8.716, 18.794], [10.112, 6.471, 16.007], [1.078, 3.986, 22.206], [2.518, 3.985, 23.733], [4.959, 7.491, 23.679], [8.915, 5.737, 23.306], [0.316, 5.757, 17.966], [7.769, 3.986, 23.735], [2.192, 2.236, 21.918], [2.454, 0.269, 18.931], [4.276, 0.402, 15.907], [8.344, 10.291, 13.54], [4.51, 4.594, 17.138], [6.306, 0.562, 20.067], [2.519, 0.486, 23.732], [8.976, 0.429, 19.266], [9.603, 5.323, 14.384], [0.827, 4.087, 20.073], [7.441, 2.238, 21.919], [3.663, 5.736, 23.307], [3.664, 9.235, 23.306], [6.328, 3.988, 22.208], [5.9, 7.47, 20.096], [9.752, 5.617, 19.653], [9.907, 9.203, 19.612], [2.191, 9.236, 21.918], [8.742, 7.457, 19.368], [0.55, 2.401, 17.969], [0.809, 7.415, 20.075], [2.214, 0.5, 16.927], [3.315, 9.306, 15.351], [3.006, 2.368, 19.104], [5.342, 2.971, 17.66], [10.176, 8.321, 15.188], [4.997, 2.092, 19.513], [1.078, 0.487, 22.207], [8.915, 2.237, 23.308], [10.21, 3.992, 23.676], [10.164, 2.244, 21.722], [0.628, 0.248, 14.873], [7.77, 7.486, 23.732], [1.079, 7.487, 22.204], [8.914, 9.236, 23.307], [2.519, 7.485, 23.73], [10.163, 9.246, 21.721], [10.162, 5.745, 21.721], [5.223, 9.408, 19.461], [8.39, 6.683, 16.784], [5.725, 3.986, 20.122], [1.461, 9.268, 16.024], [2.191, 5.735, 21.918], [9.875, 2.214, 19.587], [6.328, 7.487, 22.206], [0.844, 0.452, 20.114], [6.328, 0.486, 22.206], [3.332, 5.603, 18.825], [7.442, 5.736, 21.92], [10.21, 7.492, 23.677], [1.653, 7.23, 16.462], [3.664, 2.236, 23.308], [4.914, 2.242, 21.724], [4.959, 3.991, 23.679], [4.96, 0.488, 23.678], [4.912, 5.745, 21.723], [3.84, 0.365, 20.24], [0.569, 8.572, 12.621], [3.36, 1.948, 15.122], [6.008, 0.377, 14.811], [8.796, 3.896, 19.478], [6.462, 4.38, 12.923], [6.531, 4.154, 14.676], [8.019, 3.347, 15.148], [8.522, 1.786, 11.712], [1.881, 3.738, 18.605], [8.544, 7.145, 12.447], [5.129, 5.749, 19.784], [5.124, 4.921, 15.348], [0.183, 3.151, 15.086], [7.196, 7.262, 18.074], [5.848, 5.924, 18.007], [10.078, 9.656, 13.823], [7.806, 0.417, 16.906]]}, "structure_after_r2SCAN": {"cell_angstrom": [10.5, 10.5, 29.0], "elements": "O Si O Si O O O Si Si Si Si O O O O O O O Si O O O O O O O O Si Si O O O Si Si Si Si O O O O O Si O Si Si O O Si O O O Si Si Si O O Si O O O O O O O O O O Si Si O O Si O O O Hf Hf O O O O Hf Hf O O Hf O O O Hf Hf O Hf O O O O O O Hf Hf Hf O Hf Hf O O O O O O O O O Hf Hf Hf O O O O Hf Hf O O O Hf O O Hf O Hf Hf O Hf O O O O Hf O O O O O O O O O O Ga O Ga Ga Tl Ga O O Ga O Ga Tl", "tags": "000111001000100001110011001000101100001100001110000111111100111110111110122111221122221221111121112222111211111111122221222222111121212122122222111111111111111111", "positions_angstrom": [[5.39, 8.342, 5.899], [2.246, 3.444, 5.983], [2.34, 6.485, 7.967], [1.914, 8.859, 11.782], [9.085, 5.207, 10.768], [5.981, 9.214, 12.62], [1.194, 2.421, 5.265], [0.856, 8.887, 6.481], [7.775, 4.396, 10.127], [4.861, 2.137, 6.597], [2.404, 6.354, 6.338], [0.125, 1.775, 7.59], [9.01, 0.084, 10.74], [1.341, 10.381, 6.044], [5.27, 7.155, 8.214], [6.27, 3.005, 6.609], [5.158, 4.375, 8.458], [3.117, 3.875, 9.842], [2.703, 4.051, 11.402], [5.391, 6.789, 12.486], [3.773, 2.955, 5.69], [7.704, 4.504, 8.493], [6.592, 1.155, 12.387], [3.999, 4.724, 12.091], [3.962, 6.274, 5.969], [1.108, 8.76, 8.079], [2.141, 8.109, 10.34], [6.443, 4.4, 7.462], [5.823, 9.786, 6.512], [7.312, 9.922, 5.924], [6.645, 0.481, 9.929], [1.628, 7.661, 5.743], [5.547, 5.243, 12.059], [5.641, 1.198, 10.95], [0.986, 2.712, 8.57], [5.941, 8.342, 9.07], [6.418, 5.698, 6.47], [5.719, 9.681, 8.141], [4.087, 0.67, 10.982], [9.548, 2.489, 12.819], [4.353, 1.982, 8.148], [0.433, 1.247, 6.087], [5.031, 0.62, 6.039], [8.786, 10.09, 6.476], [2.502, 1.224, 11.023], [5.015, 8.354, 10.389], [3.365, 8.547, 12.471], [1.553, 7.498, 8.98], [9.752, 8.802, 6.213], [9.444, 0.815, 5.624], [1.853, 4.984, 5.648], [9.448, 3.119, 14.296], [0.133, 5.157, 10.238], [4.875, 8.235, 11.991], [2.469, 2.55, 11.984], [2.461, 3.037, 16.983], [6.769, -0.186, 13.484], [5.35, 2.726, 10.496], [0.121, 3.906, 9.217], [8.699, 10.322, 8.092], [7.5, 8.528, 9.542], [6.46, 5.212, 10.695], [4.677, -0.584, 17.99], [0.317, 6.566, 9.492], [1.716, 1.69, 9.654], [2.088, 3.343, 7.582], [1.311, 4.919, 11.367], [8.014, 10.118, 9.557], [4.444, 3.198, 9.227], [7.964, 2.867, 10.488], [1.718, -0.035, 11.611], [5.295, 6.881, 6.612], [6.491, 7.938, 18.006], [7.752, -0.53, 23.766], [7.424, 8.22, 21.953], [2.017, 6.214, 18.443], [1.444, 1.368, 16.017], [0.736, 8.213, 18.089], [10.193, -0.525, 23.715], [4.896, 8.226, 21.757], [3.262, 7.749, 18.833], [10.147, 5.812, 16.048], [1.062, 2.97, 22.242], [2.501, 2.969, 23.768], [4.942, 6.475, 23.715], [8.898, 4.72, 23.342], [0.274, 4.948, 17.942], [7.752, 2.97, 23.77], [2.175, 1.22, 21.954], [2.447, -0.734, 18.998], [4.276, -0.199, 16.01], [8.35, 9.961, 13.63], [4.478, 3.604, 17.164], [6.297, -0.453, 20.111], [2.502, -0.531, 23.768], [8.962, -0.573, 19.276], [9.703, 4.75, 14.399], [0.826, 3.135, 20.098], [7.424, 1.221, 21.955], [3.647, 4.719, 23.343], [3.648, 8.218, 23.342], [6.312, 2.972, 22.243], [5.894, 6.448, 20.121], [9.771, 4.653, 19.675], [9.925, 8.22, 19.647], [2.174, 8.22, 21.953], [8.736, 6.472, 19.393], [0.478, 1.439, 18.011], [0.823, 6.431, 20.098], [2.254, -0.318, 17.029], [3.405, 8.659, 15.368], [2.975, 1.361, 19.223], [5.196, 1.892, 17.593], [10.238, 7.68, 15.16], [4.972, 1.061, 19.548], [1.061, -0.53, 22.242], [8.898, 1.221, 23.343], [10.193, 2.975, 23.712], [10.147, 1.227, 21.758], [0.621, -0.381, 15.068], [7.753, 6.47, 23.767], [1.062, 6.47, 22.24], [8.897, 8.22, 23.342], [2.502, 6.469, 23.766], [10.146, 8.229, 21.756], [10.146, 4.729, 21.756], [5.189, 8.396, 19.523], [8.367, 5.961, 16.712], [5.706, 2.964, 20.121], [1.563, 8.49, 16.042], [2.174, 4.719, 21.953], [9.83, 1.22, 19.631], [6.312, 6.47, 22.242], [0.812, -0.548, 20.156], [6.311, -0.53, 22.241], [3.394, 4.719, 18.838], [7.425, 4.719, 21.956], [10.193, 6.475, 23.713], [1.705, 6.45, 16.443], [3.647, 1.219, 23.344], [4.897, 1.226, 21.759], [4.942, 2.974, 23.715], [4.943, -0.528, 23.714], [4.896, 4.729, 21.758], [3.821, -0.643, 20.323], [0.601, 8.413, 12.612], [3.199, 1.19, 15.154], [5.973, 0.06, 14.85], [8.81, 2.933, 19.492], [6.572, 4.517, 13.067], [6.497, 3.618, 14.607], [7.987, 2.773, 14.959], [8.578, 1.622, 11.618], [1.863, 2.689, 18.669], [8.447, 6.622, 12.886], [5.142, 4.737, 19.801], [4.952, 3.916, 15.328], [0.103, 2.512, 15.208], [7.188, 6.273, 18.108], [5.932, 4.857, 18.013], [10.025, 9.182, 13.928], [7.668, -0.656, 17.04]]}, "run_times": ["melt and quench of 2 cells with the learned potential PET-MAD, 64 runs (162 atoms): 3,101 to 7,456 s each on 4 vCPUs (AMD EPYC, Intel Xeon).", "r²SCAN relaxation, 126 runs (162 atoms): 112 to 1,014 s each on 16 vCPUs (AMD EPYC, Intel Xeon).", "HSE06 single point, 4 runs (162 atoms): 435 to 557 s each on 16 vCPUs (AMD EPYC)."]}